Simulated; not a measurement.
{"formula": "LaGdO2I2", "space_group": "P4mm", "property": "magnetic ground state among collinear orders", "method": {"name": "r²SCAN+rVV10", "program": "dft", "known_error": "On compounds whose moments are Gd's in our tests, it told rightly whether a magnet has a net moment or is an antiferromagnet in 74 of 88, and gave a net moment to 14 of the 68 antiferromagnets. Its competing phases and elements may have used any of our builds. Put on one zero, their energies agreed within 0.13 meV per atom in nine of ten, but about one magnetic run in fifty ended in another state."}, "notes": ["The moments are spins alone, and a site's is that within a sphere whose radius is about 0.4 of its atom's shortest bond.", "The values with spin–orbit coupling rest on a further run, with no atom moved and the spins started along c. All the others leave it out.", "The gap in r²SCAN+rVV10 is typically 20 to 30% too narrow, by our tests.", "With spin–orbit coupling a gap in r²SCAN+rVV10 is usually too narrow, so it needn't be nearer the real one than the gap without."], "caution": "Some of these results are doubtful; see the notes after them.", "values": {"magnetic_order": "antiferromagnetic", "kind_of_order_is_decided_in_this_method": true, "net_moment_μB_per_formula_unit": 0.0, "site_moments_μB": {"Gd": [6.86, -6.86]}, "with_spin_orbit": {"sizes_of_spin_moments_μB": {"Gd": 6.84}}, "without_it_on_the_same_k_points": {"sizes_of_spin_moments_μB": {"Gd": 6.86}}, "list_of_orders": [{"order": "the ground state's order (spins opposed in all of the Gd–Gd pairs at 4.05 Å and none at 9.20 Å)", "energy_meV_per_magnetic_atom": -1.7}, {"order": "spins opposed in all of the Gd–Gd pairs at 4.05 Å and all at 9.20 Å", "energy_meV_per_magnetic_atom": -1.7}, {"order": "spins opposed in half of the Gd–Gd pairs at 4.05 Å and all at 9.20 Å", "energy_meV_per_magnetic_atom": -0.9}, {"order": "spins opposed in half of the Gd–Gd pairs at 4.05 Å and none at 9.20 Å", "energy_meV_per_magnetic_atom": -0.9}, {"order": "parallel spins", "energy_meV_per_magnetic_atom": 0}]}, "structure": {"cell": {"a": 4.054, "c": 9.202}, "sites": [["La", "1a", 0, 0, 0], ["Gd", "1b", 0.5, 0.5, 0.2514], ["O", "2c", 0.5, 0, 0.1334], ["I", "1a", 0, 0, 0.4533], ["I", "1b", 0.5, 0.5, 0.7931]], "relaxed_in": "r²SCAN+rVV10", "starting_structure": "a calculated one from the Open Quantum Materials Database"}, "ground_state": {"method": "r²SCAN+rVV10", "program": "dft", "energy_above_hull_meV_per_atom": 13}, "notes_on_the_results": {"notes": ["By their coarse meshes of k-points, the list's energies can be several meV off.", "Spins are opposed in all of the Gd–Gd pairs at 4.05 Å and in none at 5.73 Å. The spins form alternating (110) layers, 2.9 Å apart.", "This is the lowest state found from six collinear starts. The list's distances and energies, per Gd, are from rougher runs with fewer k-points, on the structure relaxed from parallel spins. With the full k-points, and relaxed only where that promised a gain, this state lies 1.7 meV per Gd below parallel spins. Relaxing this order promised next to no gain, so its structure is the one to which the parallel start relaxed. The list leaves out further states, from 0.0 up."]}}